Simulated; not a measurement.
{"formula": "CaPt2Sn2", "space_group": "P4/nmm", "property": "relaxed structure and formation energy", "method": {"name": "r²SCAN", "program": "our DFT code", "known_error": "On alloys and other crystals with few anions or none in our tests, it missed measured formation enthalpies by 0.05 eV per atom and volumes by 1.5% on average. Its competing phases and elements may have used any of our builds. Put on one zero, their energies agreed within 0.13 meV per atom in nine of ten, but about one magnetic run in fifty ended in another state."}, "notes": ["A learned potential took the relaxation's first steps, and DFT finished it. No distortion of lower symmetry was looked for, except any that an order of spins or orbitals brings, so the crystal may be unstable against one.", "The values with spin–orbit coupling rest on a further run, with no atom moved. All the others leave it out. In our tests on six compounds, our DFT code and VASP differed by 0.01 eV per atom on average in the coupling's effect on the formation energy.", "The hull is built from a list of measured and predicted phases of these elements, in the same method. Most of those were relaxed by a learned potential and then loosely by DFT, which in a few left the potential's cell as it was.", "In our tests the cohesive energies of 22 transition metals missed by 0.4 eV per atom on average, and a compound carries its elements' errors in proportion.", "The states at the Fermi level are averaged over about 0.1 eV.", "A label such as Pt1 counts that element's sites, in the structure's order.", "The formation energy is relative to fcc Ca, fcc Pt and grey Sn.", "r²SCAN puts grey tin, the reference for Sn, about 0.1 eV per atom too far below white tin, the metal (against the real difference in Mehl et al., arXiv:2010.07168). So a metal's formation energy can be about 0.1 eV too high for each Sn atom, as our fit to measured intermetallics also finds, with a wide scatter. That changes its energy above the hull only where elemental Sn is a competing phase."], "caution": "Some of these results are doubtful; see the notes after them.", "structure": {"origin_choice": 2, "cell": {"a": 4.557, "c": 10.754}, "sites": [["Ca", "2c", 0.25, 0.25, 0.2406], ["Pt", "2a", 0.75, 0.25, 0], ["Pt", "2c", 0.25, 0.25, 0.631], ["Sn", "2b", 0.75, 0.25, 0.5], ["Sn", "2c", 0.25, 0.25, 0.8728]], "relaxed_in": "r²SCAN", "before_relaxation": {"source": "a calculated one from the Alexandria database", "space_group": "P4/nmm", "origin_choice": 2, "cell": {"a": 4.583, "c": 10.897}, "sites": [["Ca", "2c", 0.25, 0.25, 0.2407], ["Pt", "2a", 0.75, 0.25, 0], ["Pt", "2c", 0.25, 0.25, 0.633], ["Sn", "2b", 0.75, 0.25, 0.5], ["Sn", "2c", 0.25, 0.25, 0.8732]]}}, "values": {"formation_energy_eV_per_atom": -0.792, "energy_above_hull_meV_per_atom": 51, "cohesive_energy_eV_per_atom": 4.79, "band_gap_eV": 0.0, "states_at_fermi_level_per_eV_per_atom": 0.39, "unenhanced_sommerfeld_coefficient_mJ_per_K2_per_mol_of_atoms": 0.93, "density_g_per_cm3": 9.93, "volume_Å3_per_atom": 22.34, "magnetic_order": "none", "formation_energy_with_spin_orbit_eV_per_atom": -0.762, "band_gap_with_spin_orbit_eV": 0.0, "states_at_fermi_level_with_spin_orbit_per_eV_per_atom": 0.41, "dimensions_of_bonding": 3, "is_polar": false, "nearest_neighbours_Å": {"Pt–Sn": 2.6, "Ca–Sn": 3.45}, "neighbours": {"Ca": "8 Sn (4 at 3.45 and 4 at 3.60 Å) and 8 Pt (4 at 3.45 and 4 at 3.51 Å) [1 more Sn at 3.95 Å]", "Pt1": "4 Sn at 2.66 Å, 4 Pt at 3.22 Å and 4 Ca at 3.45 Å", "Pt2": "5 Sn (1 at 2.60 and 4 at 2.68 Å) and 4 Ca at 3.51 Å", "Sn1": "4 Pt at 2.68 Å, 4 Sn at 3.22 Å and 4 Ca at 3.60 Å [distorted cuboctahedron]", "Sn2": "5 Pt (1 at 2.60 and 4 at 2.66 Å) and 4 Ca at 3.45 Å [1 more Ca at 3.95 Å]"}, "lowest_mixture_of_other_formulas": [{"formula": "CaPtSn", "space_group": "Pnma", "share_of_atoms": 0.6, "formation_energy_eV_per_atom": -1.0, "structure_is_from": "the Materials Project"}, {"formula": "PtSn", "space_group": "P6_3/mmc", "share_of_atoms": 0.4, "formation_energy_eV_per_atom": -0.607, "structure_is_from": "the Materials Project"}], "energy_above_that_mixture_meV_per_atom": 51}, "notes_on_the_results": {"notes": ["Another structure of this formula, one built by analogy with a form of CaPt₂Ge₂, in space group P2_1/m, lies 13 meV per atom below the crystal. That structure has a formation energy of −0.805 eV per atom and 22.5 Å³ per atom, and is listed with 10 atoms in its primitive cell. On its own mesh of k-points, that structure's gap is zero in r²SCAN.", "No lower state came from starting with parallel or opposed spins."]}, "run_times": {"relaxation_and_ground_state": ["The learned potential PET-MAD, first guess at the structure, which DFT may not use (10 atoms): 12 s on 4 vCPUs (Intel Xeon).", "Our DFT code, r²SCAN single point, 8 runs: from 12 s (10 atoms, 144 k-points, light settings) to 37 s (20 atoms, 72 k-points, spin-polarised, light settings) on 4 vCPUs (Intel Xeon), summing to 2.8 min.", "Our DFT code, r²SCAN single point, 2 runs (20 atoms, 72 k-points, spin-polarised, light settings): 20 to 29 s each on 16 vCPUs (Intel Xeon).", "Our DFT code, r²SCAN relaxation, 2 runs (10 atoms, 4 steps): 16 s (192 k-points) and 33 s (384 k-points) on 16 vCPUs (Intel Xeon).", "Our DFT code, r²SCAN single point with band energies (10 atoms, 196 k-points, bands at 121 k-points): 16 s on 16 vCPUs (Intel Xeon).", "Our DFT code, r²SCAN single point with density of states (10 atoms, 147 k-points, 1,176-point k-mesh for the density of states): 10 s on 16 vCPUs (Intel Xeon).", "Our DFT code, r²SCAN+SOC single point with density of states (10 atoms, 147 k-points, 1,176-point k-mesh for the density of states): 51 s on 16 vCPUs (Intel Xeon).", "Together these used 59 vCPU-minutes."]}}